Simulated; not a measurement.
{"formula": "Fe3Rh4Ga", "space_group": "P4/mmm", "property": "magnetic ground state among collinear orders", "method": {"name": "r²SCAN", "program": "dft", "known_error": "On metals of V to Ni other than oxides and halides in our tests, it told rightly whether a magnet has a net moment or is an antiferromagnet in 82 of 96, made strong magnets' net moments 14% too large on average, and gave moments to 13 of 22 that have no magnetic order. Its competing phases and elements may have used any of our builds. Put on one zero, their energies agreed within 0.13 meV per atom in nine of ten, but about one magnetic run in fifty ended in another state."}, "notes": ["The moments are spins alone, and a site's is that within a sphere whose radius is about 0.4 of its atom's shortest bond.", "A label such as Fe1 counts that element's sites, in the structure's order.", "Moments that are too large can reverse the polarisation's sign, as they do in iron.", "r²SCAN puts the magnetic metals Cr, Fe and Co too low in energy beside many of their compounds, so one that has been made can seem unstable, most of all where that element is among its competing phases.", "In our tests r²SCAN made most magnetic metals' net moments too large, a few by over half. A weak moment can be several times too large, and even a large one may not be real."], "caution": "Some of these results are doubtful; see the notes after them.", "values": {"magnetic_order": "ferromagnetic", "kind_of_order_is_decided_in_this_method": true, "net_moment_μB_per_formula_unit": 13.18, "magnetisation_T": 1.43, "site_moments_μB": {"Fe1": 3.39, "Fe2": 3.37, "Fe3": 3.41, "Rh": 0.85, "Ga": -0.03}, "spin_polarisation_at_fermi_level_percent": -73, "list_of_orders": [{"order": "parallel spins", "energy_meV_per_magnetic_atom": 0}, {"order": "spins opposed in all of the Fe1–Fe2 pairs at 2.99 Å, all of the Fe1–Fe3 pairs at 2.99 Å and none of the Fe1–Fe1 pairs at 4.23 Å", "energy_meV_per_magnetic_atom": 23}, {"order": "spins opposed in all of the Fe1–Fe2 pairs at 2.99 Å, none of the Fe1–Fe3 pairs at 2.99 Å and none of the Fe1–Fe1 pairs at 4.23 Å", "energy_meV_per_magnetic_atom": 62}]}, "structure": {"cell": {"a": 4.231, "c": 5.983}, "sites": [["Fe", "1a", 0, 0, 0], ["Fe", "1b", 0, 0, 0.5], ["Fe", "1c", 0.5, 0.5, 0], ["Rh", "4i", 0, 0.5, 0.2502], ["Ga", "1d", 0.5, 0.5, 0.5]], "relaxed_in": "r²SCAN", "starting_structure": "a calculated one from the Alexandria database"}, "ground_state": {"method": "r²SCAN", "program": "dft", "energy_above_hull_meV_per_atom": 1}, "notes_on_the_results": {"notes": ["By their coarse meshes of k-points, the list's energies can be several meV off.", "The polarisation is averaged over about 0.1 eV, and is negative since it favours the minority spin.", "This is the lowest state found from 14 collinear starts. The list's distances and energies, per Fe, are from rougher runs with fewer k-points, on the structure relaxed from parallel spins. With the two compared states relaxed and with the full k-points, the best other state lies 26 meV per Fe higher. The list leaves out further states, from +62 up.", "The ground state leaves out spin–orbit coupling, which is strong on Rh, and can change or remove the moments, and with them the order and any gap."]}}